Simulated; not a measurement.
{"formula": "AgSbF6", "space_group": "Ia-3", "property": "relaxed structure and formation energy", "method": {"name": "r²SCAN", "program": "dft", "known_error": "On oxides and halides in our tests, it missed measured formation enthalpies by 0.07 eV per atom and volumes by 1% on average. Its competing phases and elements may have used any of our builds. Put on one zero, their energies agreed within 0.13 meV per atom in nine of ten, but about one magnetic run in fifty ended in another state."}, "notes": ["A learned potential took the relaxation's first steps, and DFT finished it. No distortion of lower symmetry was looked for, except any that an order of spins or orbitals brings, so the crystal may be unstable against one.", "The values with spin–orbit coupling rest on a further run, with no atom moved. All the others leave it out.", "The hull is built from a list of measured and predicted phases of these elements, in the same method. Most of those were relaxed by a learned potential and then loosely by DFT, which in a few left the potential's cell as it was.", "In our tests the cohesive energies of 22 transition metals missed by 0.4 eV per atom on average, and a compound carries its elements' errors in proportion.", "The formation energy is relative to fcc Ag, rhombohedral Sb and F₂ molecules.", "r²SCAN puts Cu's and Ag's filled d levels too high, so such a compound's gap is typically 1 to 2 eV too narrow, and can close.", "With spin–orbit coupling a gap in r²SCAN is usually too narrow, so it needn't be nearer the real one than the gap without."], "caution": "Some of these results are doubtful; see the notes after them.", "values": {"formation_energy_eV_per_atom": -2.225, "energy_above_hull_meV_per_atom": 0, "cohesive_energy_eV_per_atom": 3.56, "band_gap_eV": 2.26, "gap_is_direct": true, "least_direct_gap_eV": 2.26, "density_g_per_cm3": 4.97, "volume_Å3_per_atom": 14.35, "magnetic_order": "none", "formation_energy_with_spin_orbit_eV_per_atom": -2.218, "band_gap_with_spin_orbit_eV": 2.11, "least_direct_gap_with_spin_orbit_eV": 2.11, "dimensions_of_bonding": 3, "is_polar": false, "nearest_neighbours_Å": {"Sb–F": 1.9, "Ag–F": 2.47}, "neighbours": {"Ag": "6 F at 2.47 Å", "Sb": "6 F at 1.90 Å [SbF₆ octahedron]", "F": "1 Sb at 1.90 Å and 1 Ag at 2.47 Å (Sb–F–Ag 148°)"}, "lowest_mixture_of_other_formulas": [{"formula": "Ag3Sb4F24", "space_group": "I-43d", "share_of_atoms": 0.912, "formation_energy_eV_per_atom": -2.239, "structure_is_from": "the Materials Project"}, {"formula": "Ag2F", "space_group": "P-3m1", "share_of_atoms": 0.055, "formation_energy_eV_per_atom": -0.847, "structure_is_from": "the Materials Project"}, {"formula": "Sb2F7", "space_group": "P2_1/m", "share_of_atoms": 0.033, "formation_energy_eV_per_atom": -2.489, "structure_is_from": "the Materials Project"}], "energy_above_that_mixture_meV_per_atom": -55}, "measured": ["Measured at an unlisted temperature: a = 9.799 Å (Matsumoto et al., Journal of Fluorine Chemistry, 2001; COD 1509330). The relaxed volume is 2.4% smaller. In the measured cell, the relaxed fractional coordinates put every atom within 0.05 Å of its measured place.", "Measured: density 4.75 g/cm³ (KSbF6 type, cubic, pycnometry).", "Measured: volume 14.70 Å³/atom (diffraction).", "Measured: volume 14.93 Å³/atom (diffraction)."], "structure": {"cell": {"a": 9.72}, "sites": [["Ag", "8a", 0, 0, 0], ["Sb", "8b", 0.25, 0.25, 0.25], ["F", "48e", 0.1039, 0.1361, 0.3118]], "relaxed_in": "r²SCAN", "before_relaxation": {"source": "a measured one from the Crystallography Open Database", "space_group": "Ia-3", "cell": {"a": 9.799}, "sites": [["Ag", "8a", 0, 0, 0], ["Sb", "8b", 0.25, 0.25, 0.25], ["F", "48e", 0.108, 0.1372, 0.3132]]}}, "notes_on_the_results": {"notes": ["Through its 6 F, Ag shares corners with 6 Sb. Through its 6 F, Sb shares corners with 6 Ag.", "Learned potentials relaxed some other structures of this formula and put them higher, and DFT didn't calculate them, so one may still be lower. The nearest is in space group Fm-3m, and is estimated to lie about 25 meV per atom higher.", "The relaxed crystal is itself among the listed phases, one from the Materials Project, and the Materials Project or the COD lists a sample in its space group.", "No moments survive from a start with parallel spins.", "The band gap is direct, at Γ.", "Its band edges weren't searched for again with spin–orbit coupling, so its gap with that may be too wide."]}, "run_times": {"relaxation_and_ground_state": ["The learned potential PET-MAD, first guess at the structure, which DFT may not use (32 atoms): 12 s on 4 vCPUs (AMD EPYC).", "r²SCAN single point, 2 runs (32 atoms, 3×3×3 k-mesh): 10 s and 17 s (spin-polarised) on 4 vCPUs (AMD EPYC).", "r²SCAN relaxation, 3 runs (32 atoms): from 8 s (3×3×3 k-mesh, 3 steps) to 12 s (5×5×5 k-mesh, 2 steps) on 16 vCPUs (AMD EPYC), summing to 29 s.", "r²SCAN single point with band energies (32 atoms, 3×3×3 k-mesh, bands at 25 k-points): 9 s on 16 vCPUs (AMD EPYC).", "r²SCAN single point with band energies (32 atoms, 3×3×3 k-mesh, bands at 2 k-points): 12 s on 4 vCPUs (AMD EPYC).", "r²SCAN+SOC single point with band energies (32 atoms, 3×3×3 k-mesh, bands at 7 k-points): 11 s on 16 vCPUs (AMD EPYC).", "Together these used 16 vCPU-minutes."]}}